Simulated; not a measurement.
{"formula": "Cs2UO2Se2", "space_group": "C2/m", "property": "band gap", "method": {"name": "HSE06, without phonons or spin–orbit coupling, but for the values that name the coupling", "program": "dft", "known_error": "In our three tests on gaps that end in an empty f level, HSE06 without spin–orbit coupling lay 0 to 1.1 eV above the measured optical gap."}, "notes": ["HSE06's band edges were sought on its k-mesh, at points where the ground state's bands lie at or near their edges, and where its own levels pointed to a narrower gap. So a place that symmetry doesn't fix is usually taken from those bands, and is only rough.", "The change that spin–orbit coupling makes to the gap is from HSE06 made self-consistent with it.", "Coordinates of k are in the reciprocal axes of the conventional cell."], "structure": {"cell": {"a": 13.687, "b": 4.272, "c": 8.036, "beta": 119.86}, "sites": [["Cs", "4i", 0.1784, 0, 0.7001], ["U", "2a", 0, 0, 0], ["O", "4i", 0.1475, 0, 0.0634], ["Se", "4i", 0.4581, 0, 0.7366]], "relaxed_in": "r²SCAN+rVV10", "starting_structure": "a guess, made by putting other elements into another crystal's structure, and relaxing or resizing it with learned potentials"}, "values": {"band_gap_eV": 2.31, "gap_type": "indirect", "valence_top_at": "zone-boundary point k = (0, 0, 0.5)", "conduction_bottom_at": "zone-boundary point k = (0.5, 0.5, −0.5)", "least_direct_gap_eV": 2.36, "least_direct_gap_at": "near k = (0, 0.48, 0)", "band_gap_with_spin_orbit_eV": 1.98, "least_direct_gap_with_spin_orbit_eV": 2.01}, "ground_state": {"method": "r²SCAN+rVV10", "program": "dft", "energy_above_hull_meV_per_atom": 0, "band_gap_eV": 1.42, "band_gap_with_spin_orbit_eV": 1.11, "magnetic_order": "none"}, "run_times": {"this_property": ["HSE06 single point with band energies, 2 runs (7 atoms): 35 s (24 k-points, bands at 4 k-points) and 83 s (80 k-points, bands at 3 k-points) on 16 vCPUs (AMD EPYC).", "HSE06+SOC single point with band energies (7 atoms, 24 k-points, bands at 4 k-points): 3.4 min on 16 vCPUs (AMD EPYC).", "Together these used 86 vCPU-minutes."]}}